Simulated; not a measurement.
{"property": "adsorption energy", "adsorbate": "AlMe3", "adsorbate_name": "trimethylaluminium", "adsorbate_formula": "C3H9Al", "surface": "θ-TaN(0001), with a full layer of NH in the places of the next N", "series": ["Adsorption of the methylaluminium chlorides on θ-TaN(0001), with a full layer of NH in the places of the next N, changing the number of Cl", "Adsorption of compounds of Al on θ-TaN(0001), with a full layer of NH in the places of the next N, changing the ligands", "Adsorption of the compounds MMe3 on θ-TaN(0001), with a full layer of NH in the places of the next N, changing the central atom M", "Adsorption of AlMe3 on NHx-ended nitrides, changing the nitride"], "definition": "The energy of the slab with one adsorbate, less those of the relaxed clean slab and the free adsorbate, so that a negative one means binding. It has no zero-point, thermal or spin–orbit term.", "method": "Plane-wave PAW DFT, with a dipole correction and Gaussian smearing of 0.2 eV, extrapolated to none. r²SCAN+rVV10 relaxed the slabs at a cutoff of 570 eV with a shifted 2×2 mesh, and their energies are single points with a shifted 3×3 mesh. rev-vdW-DF2 and vdW-DF2 each relaxed the lowest structure and its references again, with no search of its own (so a looser form may be lower in it) and with the slab scaled to its own lattice, at 510 eV (570 for vdW-DF2). The free adsorbate is in a box, at Γ with 0.01 eV of smearing, relaxed from a conformer that the learned potential OrbMol chose. The DFT code's cutoffs are the middle of a smooth edge, and its single points have its search for lower electronic states. The slab's runs have no spin.", "slab": "The slab was cut from the bulk crystal, with 7 atomic layers, and Ta outermost on both sides. The lowest 3 are held at the bulk's places. Its cell has 48 Ta, 48 N and 12 H, and one adsorbate on one side, which is 1.12 per nm².", "search": "The learned potential PET-MAD with D3 and another learned potential proposed poses from 240 starts and 48 further moves. DFT took a few steps in 10 trials, and went on to relax 4. The search was for the whole molecule, and didn't look for its reactions, whose products may lie much lower. Starts were put in contact, so a barrier may lie between the gas and a structure here.", "known_errors": "This sort of face wasn't checked against measurements. On others r²SCAN+rVV10 mostly bound small adsorbates too strongly, with mean errors of 23% for atoms, radicals and CO on bare metals, 31% for other molecules there and 41% on bare conducting compounds. Against the RPA on its own structures, on Cu, Ru, Mo and TiN, r²SCAN+rVV10 bound molecules more strongly by 0.42 eV on average (44%, in 38 cases), and atoms and radicals by 0.45 eV (12%, in 17). rev-vdW-DF2 did so by 21% and 13%. In 70 random cases, two searches that were at least as thorough as this one differed by over 0.05 eV in five (by up to 1.2 eV, or about 50%), and in a sixth only one of them found a minimum with the molecule whole. So a lower structure is missed in a few per cent or more. In 25 cases, 1.3 to 2 times the area moved the energy by 0.02 eV on average (1%), and 0.19 at most. On ten metallic faces two more held layers moved CO's and O's energies by 0.06 eV on average (2%), and by 0.13 at most.", "notes": ["θ-TaN has the structure of WC, and isn't the usual hexagonal phase, ε. Barrier films are mostly cubic or amorphous. The full, ordered layer is an idealised ending.", "The energies count from a single molecule, but its vapour can be largely dimers or larger clusters, from which it would bind less strongly."], "adsorption_energy_eV": {"r²SCAN+rVV10": -0.9, "rev-vdW-DF2": -0.67, "vdW-DF2": -0.37}, "agreement": "The 3 functionals agree on the sign. They span 0.53 eV, or 59% of r²SCAN+rVV10's value.", "the_same_from_half_of_Al2Me6_eV": {"r²SCAN+rVV10": -0.34, "rev-vdW-DF2": -0.23, "vdW-DF2": -0.15}, "log10_of_the_desorption_rate_per_s": {"about": "Only an estimate, which takes the binding energy for the barrier. Its prefactor of 1e16 per second is assumed, and could be off by two or three powers of ten. Each 0.1 eV of error in the energy is about another, and r²SCAN+rVV10 mostly binds too strongly, so the true rate is probably higher, and may lie outside the range. A reaction may come first.", "150 °C": {"r²SCAN+rVV10": 5, "range_over_the_functionals": [5, 12]}, "300 °C": {"r²SCAN+rVV10": 8, "range_over_the_functionals": [8, 13]}}, "in_r²SCAN+rVV10": {"geometry": {"about": "A bond here is a distance within 0.4 Å of the sum of two covalent radii, or 0.3 Å with H.", "binding": "Its Al is bonded to 1 N of the surface. Within the slab 1 Ta–H bond formed.", "bonds_to_the_surface": {"adsorbate Al (which had bonds to 3 C) to surface N (which had bonds to 1 H and 3 Ta)": {"ang": [2.05], "bond_index_ICOBI": [0.46]}}, "height_of_its_lowest_Al_over_the_outermost_N_ang": 2.18, "its_most_changed_bonds_free_and_adsorbed_ang": {"Al–C": [[1.953, 2.005], [1.953, 1.997], [1.953, 1.996]]}, "angles_free_and_adsorbed_deg": {"at its bonded Al": [[120.0, 120.0, 120.0], [106.8, 108.2, 108.4]]}, "largest_move_in_the_slab_but_for_H_ang": {"N": 0.21}, "shortest_distance_to_its_periodic_images_ang": 4.97}, "parts_of_the_energy_eV": {"straining_the_slab": 0.81, "straining_the_adsorbate": 0.79, "between_its_periodic_images_without_the_slab": 0.0, "joining_the_two_in_those_shapes": -2.5}, "rVV10's_term_within_the_whole_eV": -0.46, "bader_charges_e": {"net_on_the_adsorbate's_atoms": 0.03, "at_its_closest_bonds_before_and_after": {"adsorbate Al (which had bonds to 3 C)": [2.35, 2.41], "surface N (which had bonds to 1 H and 3 Ta)": [-1.43, -1.63]}}, "dipole_of_the_free_adsorbate_debye": 0.0, "work_function_clean_and_covered_eV": [2.97, 4.54], "other_relaxed_structures": [{"binding": "Its Al is bonded to 1 N of the surface. Within the slab 1 Ta–H bond formed.", "closest_bonds": ["adsorbate Al (which had bonds to 3 C) to surface N (which had bonds to 1 H and 3 Ta), 2.06 Å"], "energy_from_the_same_zero_eV": -0.85}, {"binding": "No atom of it is within bonding distance of the surface, and it has no ordinary hydrogen bond.", "energy_from_the_same_zero_eV": -0.67}], "structure": {"about": "In Å, from the slab's nearest atom, with z along the outward normal.", "cell_ang": [[10.15, 0.0, 0.0], [-5.075, 8.79, 0.0], [0.0, 0.0, 32.0]], "adsorbate": ["Al -2.39 -0.98 1.22", "C -0.74 -0.11 1.94", "H -0.92 -0.12 3.02", "H -0.57 0.94 1.68", "H 0.21 -0.65 1.80", "C -2.50 -2.84 1.95", "H -2.52 -2.75 3.04", "H -1.64 -3.48 1.73", "H -3.40 -3.41 1.69", "C -3.94 0.06 1.92", "H -3.72 0.19 2.99", "H -4.12 1.07 1.54", "H -4.90 -0.47 1.89"], "nearest_atoms_of_the_slab": ["H 0.00 0.00 0.00", "H -5.07 0.00 0.02", "N -2.50 -1.42 -0.79", "H -2.81 -2.31 -0.33", "H -2.54 -4.46 0.03", "H -2.55 1.51 0.03", "H -0.01 -2.94 0.04", "H -5.10 -2.95 0.04", "H -5.09 2.91 0.03", "H 0.00 2.90 0.03", "N 0.02 -0.01 -1.01", "N -5.11 -0.01 -0.99", "N -2.55 -4.42 -0.98", "N -2.55 1.46 -0.98", "H 2.53 -1.45 0.03", "N -5.09 -2.95 -0.97", "N 0.00 -2.95 -0.97", "N -5.09 2.91 -0.98", "N -0.01 2.91 -0.98", "H 2.52 1.44 0.03", "Ta -3.40 -0.04 -2.18", "N 2.53 -1.48 -0.98", "Ta -0.86 -1.49 -2.19"]}}, "as_the_other_functionals_relaxed_it": {"rev-vdW-DF2": {"lattice_longer_by_percent": 0.3, "bond_from_its_Al_to_N_ang": 2.08}, "vdW-DF2": {"lattice_longer_by_percent": 2.7, "bond_from_its_Al_to_N_ang": 2.17}}, "orbital_levels_from_the_vacuum_eV": {"about": "An empty level within 1.2 eV of the vacuum is left out.", "r²SCAN+rVV10": {"free_adsorbate": {"highest_filled": -6.51}}}, "runs_below": "They are those on the slab with its adsorbate, and any that ran out of memory. The references' had like inputs, and are left out with their warnings. The first steps were stopped after six on purpose, which the DFT code can call a failure.", "run_times": ["relaxations with a learned potential, and not DFT (121 atoms): 34 s on one shared H100.", "search for poses with the learned potential PET-MAD-S 1.6.0 and D3 (121 atoms): 1,594 s on 16 vCPUs (AMD EPYC).", "r²SCAN+rVV10 first steps from several poses in the DFT code, 3 runs (121 atoms): 808 to 1,785 s each on 8 vCPUs (AMD EPYC).", "r²SCAN+rVV10 relaxation, 4 runs (121 atoms): 149 to 574 s each on 8 vCPUs (AMD EPYC).", "run in the DFT code that needed more memory, 3 runs: 50 to 1,351 s each on 8 vCPUs (AMD EPYC).", "r²SCAN+rVV10 single point (121 atoms): 903 s on 16 vCPUs (AMD EPYC).", "r²SCAN+rVV10 single point, 2 runs (121 atoms): 1,165 to 1,252 s each on 8 vCPUs (AMD EPYC).", "rev-vdW-DF2 relaxation (121 atoms): 402 s on 8 vCPUs (AMD EPYC).", "rev-vdW-DF2 single point (121 atoms): 228 s on 8 vCPUs (AMD EPYC).", "vdW-DF2 relaxation (121 atoms): 711 s on 8 vCPUs (AMD EPYC).", "vdW-DF2 single point (121 atoms): 365 s on 8 vCPUs (AMD EPYC)."]}